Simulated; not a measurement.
{"formula": "MgAl2O4", "space_group": "Fd-3m", "property": "elastic stiffness", "method": {"name": "r²SCAN, from the stresses under strains of about 1% with the atoms relaxed, at 0 K", "program": "dft", "known_error": "In our tests of r²SCAN on semiconductors and insulators without moments, the bulk modulus was typically 6% from the measured one (167 crystals), and the shear modulus 4%, mostly too high (57)."}, "notes": ["The constants are the independent ones, in Voigt's notation.", "The first three moduli are a polycrystal's, as Hill's means of Reuss's and Voigt's bounds, and they give the sound speeds and the Debye temperature. The hydrostatic bulk modulus is a single crystal's, in the limit of zero pressure. The minimum conductivity is Cahill's estimate of what vibrations alone would carry in the same solid fully disordered, at high temperature, and isn't the crystal's.", "An elastically stable crystal can still have unstable vibrations.", "The remaining notes are on the crystal's structure and ground state.", "The gap in r²SCAN is typically 20 to 30% too narrow, by our tests."], "structure": {"origin_choice": 2, "cell": {"a": 8.084}, "sites": [["Mg", "8a", 0.125, 0.125, 0.125], ["Al", "16d", 0.5, 0.5, 0.5], ["O", "32e", 0.2636, 0.2636, 0.2636]], "relaxed_in": "r²SCAN", "starting_structure": "a measured one from the Crystallography Open Database"}, "values": {"bulk_modulus_GPa": 201, "shear_modulus_GPa": 107, "young_modulus_GPa": 272, "poisson_ratio": 0.27, "elastically_stable": true, "elastic_constants_GPa": {"C11": 283, "C12": 159, "C44": 154}, "density_g_per_cm3": 3.58, "hydrostatic_bulk_modulus_GPa": 201, "bulk_modulus_bounds_GPa": [201, 201], "shear_modulus_bounds_GPa": [96.4, 117], "universal_anisotropy_index": 1.1, "bulk_over_shear_modulus": 1.88, "young_moduli_along_x_y_z_GPa": [168, 168, 168], "linear_compressibilities_along_x_y_z_per_TPa": [1.66, 1.66, 1.66], "longitudinal_sound_speed_km_per_s": 9.79, "transverse_sound_speed_km_per_s": 5.47, "mean_sound_speed_km_per_s": 6.08, "debye_temperature_K": 857, "minimum_lattice_thermal_conductivity_W_per_m_K": 2.6}, "measured": ["The measured bulk modulus is 197.4 GPa, at 293 K, by resonance of a sphere, on a single crystal (Suzuki et al., American Mineralogist, 2000).", "The measured isotropic shear modulus is 107.8 GPa, a Hill average, at 293 K, by resonance of a sphere, on a single crystal (Suzuki et al., American Mineralogist, 2000).", "The measured isotropic Young's modulus is 272 GPa, at 294 K, by impulse excitation of vibration, on a polycrystal (Harris et al., Optical Engineering, 2013).", "The measured isotropic Poisson's ratio is 0.27, at 294 K, by impulse excitation of vibration, on a polycrystal (Harris et al., Optical Engineering, 2013).", "The measured longitudinal speed of sound is 9.82 km/s, from the elastic constants, on a single crystal (quoted by Kieffer, Reviews of Geophysics and Space Physics, 1979).", "The measured elastic constants are C₁₁ = 281.3 GPa, C₁₂ = 155.4 GPa and C₄₄ = 154.6 GPa, at 293 K, by resonance of a sphere, on a single crystal (Suzuki et al., American Mineralogist, 2000).", "Crystals usually soften as they warm, so a modulus that is measured at room temperature tends to lie below the true one at 0 K.", "Measured: C11 282.9 GPa (cubic, single crystal, 298 K).", "Measured: C11 282 GPa (spinel, single crystal, 298 K, adiabatic).", "Measured: C11 282.9 GPa (spinel, single crystal, MHz ultrasonics).", "Measured: C12 155.4 GPa (spinel, single crystal, 298 K, adiabatic, synthetic crystal, ultrasonic pulse-echo-overlap).", "Measured: C12 153 GPa (cubic, single crystal).", "Measured: C12 154 GPa (spinel, 298 K).", "Measured: C44 153 GPa (spinel, single crystal).", "Measured: C44 153 GPa (298 K).", "Measured: Debye temperature 850 K (spinel, single crystal).", "Measured: Debye temperature 863 K (298 K, from elastic constants).", "Measured: Poisson's ratio 0.26 (spinel, ceramic, Raytran spinel).", "Measured: Poisson's ratio 0.26 (spinel, polycrystal).", "Measured: Young's modulus 260 GPa (spinel, typical, dense ceramic).", "Measured: Young's modulus 240 GPa (spinel, ceramic, 293 K).", "Measured: Young's modulus 271 GPa (cubic, polycrystal, 293 K).", "Measured: bulk modulus 194 GPa (300 K).", "Measured: bulk modulus 197.9 GPa (spinel, 298 K, adiabatic, from single-crystal constants).", "Measured: bulk modulus 193 GPa (normal spinel, literature compression study).", "Measured: density 3.6 g/cm³ (spinel, 298 K).", "Measured: density 3.583 g/cm³ (spinel, 299 K, X-ray diffraction).", "Measured: density 3.6 g/cm³.", "Measured: longitudinal speed of sound 9730 m/s (spinel, polycrystal).", "Measured: longitudinal speed of sound 9.785 km/s (spinel, 298 K, zero-pressure intercept of fit to high-pressure data, sideband fluorescence).", "Measured: longitudinal speed of sound 9.956 km/s (spinel, single crystal, 298 K, natural ordered spinel, isotropic average from single-crystal elastic constants, resonant ultrasound).", "Measured: shear modulus 108.5 GPa (spinel, 298 K, isotropic average).", "Measured: shear modulus 106 GPa (294 K, impulse excitation of vibration).", "Measured: shear modulus 108.2 GPa (300 K).", "Measured: transverse speed of sound 5540 m/s (spinel, polycrystal).", "Measured: transverse speed of sound 5.65 km/s (spinel, isotropic polycrystalline average).", "Measured: transverse speed of sound 5470 m/s (spinel, average value)."], "ground_state": {"method": "r²SCAN", "program": "dft", "energy_above_hull_meV_per_atom": 0, "magnetic_order": "none"}, "run_times": {"this_property": ["r²SCAN relaxation in a fixed cell for the elastic constants, 3 runs (14 atoms, 5×5×5 k-mesh): from 3 s (1 step) to 23 s (5 steps) on 4 vCPUs (Intel Xeon), summing to 45 s."]}}